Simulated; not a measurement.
{"formula": "PtAs2", "space_group": "Pa-3", "property": "self-trapping of a carrier as a small polaron", "of": {"carrier": "hole"}, "method": {"name": "r²SCAN supercell at one k-point, searched from several distortions in PBEsol, with the carrier's self-interaction avoided by taking its energy from an orbital of the distorted, neutral cell and its forces from a run with a twentieth of it", "program": "VASP 6.6.1, with our DFT code for the permittivities", "known_error": "In 34 cases in oxides and halides, of which only three were free holes, it agreed with measurement on whether a carrier traps itself."}, "notes": ["A starting distortion around a single atom was calculated for As and Pt.", "The values leave out spin–orbit coupling."], "caution": "The crystal's structure or ground state is in some doubt; see the notes after the results.", "structure": {"cell": {"a": 6.009}, "sites": [["Pt", "4a", 0, 0, 0], ["As", "8c", 0.384, 0.384, 0.384]], "relaxed_in": "r²SCAN", "starting_structure": "a measured one from the Crystallography Open Database"}, "values": {"trapping_energy_eV": 0.0}, "ground_state": {"method": "r²SCAN", "program": "our DFT code", "energy_above_hull_meV_per_atom": 0, "magnetic_order": "none"}, "notes_on_the_results": {"notes": ["The supercell has 48 atoms, and its images lie 10.4 Å apart. In that cell, at one mean-value k-point, away from Γ, VASP relaxed four starting distortions with PBEsol, in which none bound the hole, and then the likeliest of them with r²SCAN. In r²SCAN, at that k-point, the undistorted cell's highest filled orbital is 76% on As and 24% on Pt, counting only what lies within spheres about the atoms.", "No self-trapped hole was found. From the likeliest starting structure it spread too far to count as localised in both functionals, even when the forces that it exerts on the atoms were artificially increased. So the trapping energy is given as 0. A large polaron, wider than the cell, isn't ruled out.", "The remaining notes are on the crystal's structure and ground state.", "In r²SCAN, a gap as narrow as this crystal's is often half the real one, or less."]}, "run_times": {"this_property": ["Our DFT code, r²SCAN single point (12 atoms, 54 k-points): 7 s on 4 vCPUs (AMD EPYC).", "Our DFT code, r²SCAN DFPT Γ-point phonons, permittivity and Born charges with their ground state (12 atoms, 5×5×5 k-mesh, further k-points of its own for the field's response): 61 s on 16 vCPUs (Intel Xeon)."]}}